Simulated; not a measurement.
{"formula": "Ag2F3", "space_group": "C2/c", "property": "magnetic ground state among collinear orders", "method": {"name": "r²SCAN", "program": "dft", "known_error": "On insulators without a U in our tests, it told rightly whether a magnet has a net moment or is an antiferromagnet in 124 of 135, missed measured ordered moments by 0.4 μB on average, and gave an order to 9 of 22 that really have none. Its competing phases and elements may have used one too. Put on one zero, their energies agreed within 0.13 meV per atom in nine of ten, but about one magnetic run in fifty ended in another state."}, "notes": ["The moments are spins alone, and a site's is that within a sphere whose radius is about 0.4 of its atom's shortest bond.", "A label such as Ag1 counts that element's sites, in the structure's order."], "caution": "Some of these results are doubtful; see the notes after them.", "structure": {"cell": {"a": 9.517, "b": 6.354, "c": 5.746, "beta": 122.72}, "sites": [["Ag", "4c", 0.25, 0.25, 0], ["Ag", "4e", 0, 0.2426, 0.25], ["F", "4e", 0, 0.8639, 0.25], ["F", "8f", 0.2059, 0.4059, 0.6471]], "relaxed_in": "r²SCAN", "starting_structure": "a calculated one from the Alexandria database"}, "values": {"magnetic_order": "antiferromagnetic", "kind_of_order_is_decided_in_this_method": false, "net_moment_μB_per_formula_unit": 0.0, "site_moments_μB": {"Ag1": [0.48, -0.48], "F2": [0.1, -0.1]}, "list_of_orders_from_another_structure_or_filling": [{"order": "the ground state's order (spins opposed in 1/3 of the Ag–Ag pairs at 4.16 Å)", "energy_meV_per_magnetic_atom": -10.6}, {"order": "spins opposed in half of the Ag–Ag pairs at 4.16 Å (0.3 μB on Ag)", "energy_meV_per_magnetic_atom": -2.9}, {"order": "spins opposed in 2/3 of the Ag–Ag pairs at 4.16 Å (0.2 μB on Ag)", "energy_meV_per_magnetic_atom": -0.8}, {"order": "parallel spins", "energy_meV_per_magnetic_atom": 0}]}, "ground_state": {"method": "r²SCAN", "program": "dft", "energy_above_hull_meV_per_atom": 18}, "notes_on_the_results": {"notes": ["By their coarse meshes of k-points, the list's energies can be several meV off.", "The runs in the list of orders had another structure, spin state or filling of the orbitals than the ground state, so their energies don't measure the coupling of its spins.", "The crystal's relaxation began in space group R-3 with 10 atoms in the primitive cell, and didn't keep that symmetry.", "The magnetic order is undecided, since the states that were compared may fill their orbitals differently. The values are for the one that ends lowest. Spins are opposed in all of the Ag1–Ag1 pairs at 4.01 Å and in none at 4.28 Å. The spins form alternating (100) layers, 4.0 Å apart. The pairs that F bridges at over 140° are Ag–F–Ag at 4.01 Å (140°), all opposed; and Ag–F–Ag at 4.28 Å (141°), all parallel.", "This is the lowest state found from 16 collinear starts. The list's distances and energies, per magnetic atom, are from rougher runs with fewer k-points, on the structure to which parallel spins first relaxed. With the two compared states relaxed and with the full k-points, this state lies 43 meV per magnetic atom below parallel spins. The list leaves out the state without moments, which lies at +10.3. The atoms that count as magnetic here are half of the Ag.", "This order ends lower than in the list, after a relaxation that strains the crystal by up to 4.7% and shifts atoms by up to 0.25 Å.", "This order drops a symmetry axis through the Ag ions, whose partly filled d level can then take a filling of its orbitals that parallel spins may have missed. So its difference from parallel spins may not be a coupling of the spins, and the order is in doubt.", "Parallel spins gain 56 meV per magnetic atom by a distortion that changes the crystal's symmetry, to which an opposed order led, and the comparison allows for that.", "Without a U, the gap in r²SCAN of a compound with moments on an open d shell can be several times too narrow."]}}